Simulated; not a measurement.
{"formula": "YRh6Zn5", "space_group": "Immm", "property": "Bader charges", "method": {"name": "r²SCAN, with Bader's analysis of the density", "program": "our DFT code", "known_error": "In our tests on over 100 crystals, our DFT code's and VASP's mean charges of an element differed by 0.01 e in the median, and by about 0.3 e at most, in perchlorates, where our DFT code's match a calculation with all the electrons."}, "notes": ["Sites are numbered by element in the order of the structure's list, and are given only where an element's atoms differ by 0.05 e or more.", "A Bader charge is not an oxidation state: in a salt it's usually smaller, and in an alloy it also counts how the atoms share the space.", "Our own script averages the atoms' charges, and gives any maximum of the density on a bond between two like atoms of a non-metal or metalloid to those atoms.", "Electrons between the atoms, as in an electride, count as an atom's unless the density has a maximum there."], "values": {"mean_charges_e": {"Y": 1.6, "Rh": -0.59, "Zn": 0.39}, "charges_of_unlike_sites_e": {"Rh1": -0.67, "Rh2": -0.55, "Zn1": 0.38, "Zn2": 0.44, "Zn3": 0.35}, "mean_basin_volumes_Å3": {"Y": 12.3, "Rh": 17.2, "Zn": 11.2}}, "structure": {"cell": {"a": 4.318, "b": 6.164, "c": 12.899}, "sites": [["Y", "2a", 0, 0, 0], ["Rh", "4h", 0, 0.2256, 0.5], ["Rh", "8l", 0, 0.2634, 0.1733], ["Zn", "2d", 0.5, 0, 0.5], ["Zn", "4i", 0, 0, 0.3291], ["Zn", "4j", 0.5, 0, 0.1618]], "relaxed_in": "r²SCAN", "starting_structure": "a calculated one from the Alexandria database"}, "ground_state": {"method": "r²SCAN", "program": "our DFT code", "energy_above_hull_meV_per_atom": 22, "magnetic_order": "none"}, "run_times": {"this_property": ["Our DFT code, r²SCAN single point with Bader charges (12 atoms, 540 k-points): 13 s on 16 vCPUs (AMD EPYC)."]}}